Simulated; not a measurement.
{"formula": "Y2Zr2O7", "space_group": "C2/m", "property": "large polarons", "method": {"name": "r²SCAN, by Fröhlich's model and Feynman's solution of it, from the band masses, the Born charges and the vibrations at Γ", "program": "dft", "known_error": "In our tests on six simple semiconductors and halides, the electrons' coupling lay within 20% of the value that follows from measurements in five (listed by Devreese, arXiv:cond-mat/0004497) and was half of it in CuCl (whose measured phonon we took from memory), and holes, edges of d or f bands and compounds of Pb, Bi or Po weren't tested."}, "notes": ["Masses are in electron masses, at the polar phonons' energy from each band edge, and α is the Fröhlich coupling. The model leaves out short-range forces, which can trap a carrier whatever its α.", "Here k is in the reciprocal vectors of the cell that is given.", "The remaining notes are on the crystal's structure and ground state.", "The gap in r²SCAN is typically 20 to 30% too narrow, by our tests."], "caution": "The crystal's structure or ground state is in some doubt; see the notes after the results.", "values": {"electron_frohlich_coupling": 1.92, "electron_polaron_binding_meV": 143, "electron_polaron_mass_m_e": 0.74, "hole_frohlich_coupling": null, "hole_polaron_binding_meV": null, "hole_polaron_mass_m_e": null, "mean_longitudinal_polar_phonon_meV": 72}, "structure": {"cell": {"a": 6.941, "b": 9.44, "c": 5.564, "beta": 99.84}, "sites": [["Y", "4g", 0, 0.3087, 0], ["Zr", "4i", 0.2569, 0, 0.4007], ["O", "2c", 0, 0, 0.5], ["O", "4i", 0.442, 0, 0.7315], ["O", "8j", 0.2328, 0.1742, 0.2009]], "relaxed_in": "r²SCAN", "starting_structure": "a calculated one from the Materials Project"}, "ground_state": {"method": "r²SCAN", "program": "dft", "energy_above_hull_meV_per_atom": 127, "magnetic_order": "none"}, "notes_on_the_results": {"notes": ["ε∞ is 3.54 and ε₀ is 10.8, and 1/ε∞ − 1/ε₀, as a mean over directions, is 0.189. The longitudinal polar modes that screen most lie between 42 and 109 meV.", "Electrons, at Γ: the conductivity mass is 0.52, and α uses ⟨√m⟩² = 0.52. Summed over the polar modes, α is 1.92, and with a mean phonon of 73 meV the length √(ħ/2mω) is 10.1 Å. The polaron is bound by 143 meV, and its mass is 0.74.", "Holes, at the zone-boundary point k = (0, 1, 0.5): the conductivity mass is 2.0, and α uses ⟨√m⟩² = 2.6. Summed over the polar modes, α is 4.32, and with a mean phonon of 72 meV the length √(ħ/2mω) is 4.5 Å. The polaron is bound by 331 meV, and its mass is 11. With the band's anisotropy, the coupling is taken to add to the polaron's mass as α = 5.56 would in a round band. By direction and band, the masses run from about 0.92 to 5.8 or more, so one mass stands for them only roughly. The polaron's mass is unsure, since at so strong a coupling it rises steeply with any error in α, and the carrier may trap itself. None of these numbers for the holes counts as a value, since in r²SCAN another valley at a point near k = (0.43, 0, 0.17), or a flat stretch of the band, lies within 0.05 eV of their edge, and the model leaves that out.", "The remaining notes are on the crystal's structure and ground state.", "Another structure of this formula, one from the Materials Project in space group Fd-3m, lies 73 meV per atom below the crystal."]}, "run_times": {"this_property": ["r²SCAN DFPT Γ-point phonons, permittivity and Born charges with their ground state (11 atoms, 60 k-points, further k-points of its own for the field's response): 27 s on 16 vCPUs (Intel Xeon).", "r²SCAN single point with band energies, 2 runs (11 atoms, 60 k-points, bands at 105 k-points): 6 to 8 s each on 16 vCPUs (Intel Xeon).", "r²SCAN single point with band energies, 3 runs (11 atoms, 60 k-points): from 6 s (bands at 7 k-points) to 19 s (bands at 30 k-points) on 4 vCPUs (Intel Xeon), summing to 33 s.", "Together these used 13 vCPU-minutes."]}}